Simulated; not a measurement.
{"formula": "HfAgZn", "space_group": "P4/nmm", "property": "relaxed structure and formation energy", "method": {"name": "r²SCAN", "program": "dft", "known_error": "On alloys and other crystals with few anions or none in our tests, it missed measured formation enthalpies by 0.05 eV per atom and volumes by 1.5% on average. Its competing phases and elements may have used any of our builds. Put on one zero, their energies agreed within 0.13 meV per atom in nine of ten, but about one magnetic run in fifty ended in another state."}, "notes": ["A learned potential took the relaxation's first steps, and DFT finished it. No distortion of lower symmetry was looked for, except any that an order of spins or orbitals brings, so the crystal may be unstable against one.", "The values with spin–orbit coupling rest on a further run, with no atom moved. All the others leave it out.", "The hull is built from a list of measured and predicted phases of these elements, in the same method. Most of those were relaxed by a learned potential and then loosely by DFT, which in a few left the potential's cell as it was.", "In our tests the cohesive energies of 22 transition metals missed by 0.4 eV per atom on average, and a compound carries its elements' errors in proportion.", "The states at the Fermi level are averaged over about 0.1 eV.", "The formation energy is relative to hcp Hf, fcc Ag and hcp Zn.", "Our list of phases has no other structure of this formula, so none was compared."], "structure": {"origin_choice": 2, "cell": {"a": 3.156, "c": 10.69}, "sites": [["Hf", "2c", 0.25, 0.25, 0.0992], ["Ag", "2c", 0.25, 0.25, 0.4146], ["Zn", "2c", 0.25, 0.25, 0.7228]], "relaxed_in": "r²SCAN", "before_relaxation": {"source": "a calculated one from the Alexandria database", "space_group": "P4/nmm", "origin_choice": 2, "cell": {"a": 3.163, "c": 10.931}, "sites": [["Hf", "2c", 0.25, 0.25, 0.0977], ["Ag", "2c", 0.25, 0.25, 0.4134], ["Zn", "2c", 0.25, 0.25, 0.7276]]}}, "values": {"formation_energy_eV_per_atom": -0.104, "energy_above_hull_meV_per_atom": 76, "cohesive_energy_eV_per_atom": 3.67, "band_gap_eV": 0.0, "states_at_fermi_level_per_eV_per_atom": 0.44, "unenhanced_sommerfeld_coefficient_mJ_per_K2_per_mol_of_atoms": 1.05, "density_g_per_cm3": 10.97, "volume_Å3_per_atom": 17.75, "magnetic_order": "none", "formation_energy_with_spin_orbit_eV_per_atom": -0.104, "band_gap_with_spin_orbit_eV": 0.0, "states_at_fermi_level_with_spin_orbit_per_eV_per_atom": 0.45, "dimensions_of_bonding": 3, "is_polar": false, "nearest_neighbours_Å": {"Ag–Zn": 2.67, "Hf–Zn": 2.93}, "neighbours": {"Hf": "4 Zn at 2.93 Å, 8 Hf (4 at 3.08 and 4 at 3.16 Å) and 1 Ag at 3.37 Å", "Ag": "4 Zn at 2.67 Å, 8 Ag (4 at 2.88 and 4 at 3.16 Å) and 1 Hf at 3.37 Å [1 more Zn at 3.29 Å]", "Zn": "4 Ag at 2.67 Å, 4 Hf at 2.93 Å and 4 Zn at 3.16 Å"}, "lowest_mixture_of_other_formulas": [{"formula": "HfZn2", "space_group": "Fd-3m", "share_of_atoms": 0.5, "formation_energy_eV_per_atom": -0.288, "structure_is_from": "the Materials Project"}, {"formula": "HfAg", "space_group": "P4/nmm", "share_of_atoms": 0.333, "formation_energy_eV_per_atom": -0.11, "structure_is_from": "the Materials Project"}, {"formula": "Ag", "share_of_atoms": 0.167}], "energy_above_that_mixture_meV_per_atom": 76}, "notes_on_the_results": {"notes": ["No lower state came from starting with parallel or opposed spins."]}, "run_times": {"relaxation_and_ground_state": ["The learned potential PET-MAD, first guess at the structure, which DFT may not use (6 atoms): 10 s on 4 vCPUs (Intel Xeon).", "r²SCAN single point, 9 runs: from 7 s (6 atoms, 288 k-points, light settings) to 22 s (12 atoms, 144 k-points, spin-polarised, light settings) on 4 vCPUs (AMD EPYC), summing to 2.0 min.", "r²SCAN single point (12 atoms, 144 k-points, spin-polarised, light settings): 11 s on 16 vCPUs (AMD EPYC).", "r²SCAN relaxation (6 atoms, 392 k-points, 5 steps): 18 s on 4 vCPUs (AMD EPYC).", "r²SCAN single point with band energies (6 atoms, 400 k-points, bands at 207 k-points): 18 s on 4 vCPUs (AMD EPYC).", "r²SCAN single point with density of states (6 atoms, 243 k-points, 1,944-point k-mesh for the density of states): 12 s on 4 vCPUs (AMD EPYC).", "r²SCAN+SOC single point with density of states (6 atoms, 243 k-points, 1,944-point k-mesh for the density of states): 18 s on 16 vCPUs (AMD EPYC).", "Together these used 20 vCPU-minutes."]}}